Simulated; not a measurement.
{"reaction": "GeMe2Cl2 → GeMeCl2 + Me", "what": "Loss of Me from dichlorodimethylgermane as a radical, in the gas", "ligands": {"Me": "methyl"}, "about": "Each species is calculated as one uncharged molecule in vacuum, in its lowest form found, whatever its form in a real solid, liquid or vapour. Molecules are chosen to fill series, and some have never been made.", "series": ["Loss of Me from MMe2Cl2 as a radical, in the gas", "Loss of X from GeCl2X2 as a radical, in the gas", "Loss of Me from GeMe2Z2 as a radical, in the gas", "Loss of Me from GeMeₙCl₄₋ₙ as a radical, in the gas"], "method": {"program": "The DFT code, in Gaussian basis sets, with all electrons and scalar relativity (X2C).", "structures": "Shapes, conformers and spins were searched with the learned potential OrbMol-v2. The lowest few of each spin were then relaxed in PBE0-D3(BJ), which also gave the harmonic vibrations. That used x2c-TZVPPall on C and H, and the energies' basis on other atoms.", "energies": "Single points on those structures, each with a search for lower electronic states, in x2c-TZVPPall (quadruple zeta from K on) with added diffuse functions, and with no counterpoise correction. Open shells are unrestricted, and so is a singlet where that lowers it. Each species has the spin that is lowest in ωB97M-V, which is the main method. ωB97M(2) is a double hybrid.", "CCSD(T)": "On restricted Hartree–Fock orbitals, in x2c-TZVPPall, plus MP2's change on going to x2c-QZVPPall with added diffuse functions. Hf to Hg instead have cc-pwCVTZ-PP and cc-pwCVQZ-PP, with core potentials. The valence is correlated, with any shells just under it, and the rest is frozen. It isn't extrapolated to a complete basis.", "thermal_terms": "An ideal gas at 1 bar, of rigid rotors with PBE0-D3(BJ)'s unscaled harmonic vibrations. The entropy of modes under about 100 cm⁻¹ is damped by Grimme's formula. Only one conformer counts, so entropies and free energies of floppy molecules are rough. All the methods share these terms, and the spin–orbit shift.", "charges_and_bond_orders": "Intrinsic charges and spin populations come from the DFT code's own form of intrinsic atomic orbitals, and bond orders are Wiberg–Mayer indices in similar orbitals.", "spin_orbit_coupling": "Only degenerate radicals' first-order lowering is counted, from their PBE0 orbitals, or for a free atom from the DFT code's built-in PBE atom."}, "check_against_measurements": "On 36 measured main-group bond enthalpies (nearly all to H, halogens or alkyls, and none of them to Ga or In), ωB97M-V is off by a mean of 10 kJ/mol (3.1%), and passes the marks that were set beforehand. Its changes between like molecules are 18% off, and 40 of the 40 clear ones have the right sign. The other methods' mean errors are PBE0-D3(BJ) 4.7% on 39, r²SCAN-D4 5.4% on 39, ωB97M(2) 3.3%, CCSD(T) 3.3% on 38. Cases that the two ωB97M functionals were probably fitted to don't count for those.", "check_of_the_search": "Of 139 random reactions that were searched again, with 2.5 times the effort and other random starts, 0 of 263 species and 2 of 32 saddles came out over 4 kJ/mol lower. The largest fall in a barrier was 41 kJ/mol (13%). The reaction enthalpies moved by a mean of 0.1 kJ/mol (0.04%). That leaves out 1 whose repeat hadn't ended.", "products_less_reactants": {"enthalpy_at_298_K_kJ_per_mol": {"ωB97M-V": 330.6, "PBE0-D3(BJ)": 322.1, "r²SCAN-D4": 303.3, "ωB97M(2)": 340.4, "CCSD(T)": 337.0}, "agreement": "The 5 values agree on its sign. They span 37 kJ/mol, or 11% of ωB97M-V's.", "its_parts_kJ_per_mol": {"ωB97M-V electronic energy": 346.2, "spin–orbit shift": 0.0, "PBE0-D3(BJ) zero-point energy": -20.6, "heating to 298 K": 5.0}, "PBE0-D3(BJ)_entropy_at_298_K_J_per_mol_K": 168, "ωB97M-V_Gibbs_energy_at_1_bar_kJ_per_mol": {"298 K": 280, "500 K": 246, "700 K": 212}, "D3(BJ)_dispersion's_part_of_PBE0's_value_kJ_per_mol": 7.8}, "the_broken_bond_in_PBE0-D3(BJ)": {"ligand": "Me", "distances_Å": {"Ge–C": 1.927}, "bond_order": 0.9, "relaxed_force_constant_N_per_m": 274, "ligand's_intrinsic_charge_e": -0.2, "ligand's_Bader_charge_e": -0.3, "electronic_energy_to_part_the_unrelaxed_fragments_kJ_per_mol": 367, "their_relaxation_afterwards_kJ_per_mol": {"the rest": -1, "the ligand": -29}}, "ceilings_on_the_rate": {"method": "A rough ceiling, as no path was searched: the equilibrium constant, times the rate at which the two products would rejoin if every collision of hard spheres 5 Å across did so, and at most kT/h. A barrier to rejoining, a change of spin or the need to line up makes the real rate lower, perhaps by powers of ten. It's the forward rate alone, in the high-pressure limit, so a small molecule at a reactor's pressure can be far slower, and a surface far faster. The rates aren't checked against measurements, and an error of 10 kJ/mol changes one 8-fold at 300 °C. The methods share their entropies, whose error can be tenfold too, and isn't in the spread.", "200 °C": {"log10_of_the_rate_per_s": {"ωB97M-V": -17.6, "PBE0-D3(BJ)": -16.7, "r²SCAN-D4": -14.6, "ωB97M(2)": -18.7, "CCSD(T)": -18.4}, "spread_across_methods_in_powers_of_ten": 4.1, "in_ωB97M-V": {"set_by": "the products' parting", "ΔH_kJ_per_mol": 331, "log10_of_the_prefactor_of_exp(−ΔH/RT)_per_s": 18.9}}, "300 °C": {"log10_of_the_rate_per_s": {"ωB97M-V": -11.3, "PBE0-D3(BJ)": -10.5, "r²SCAN-D4": -8.8, "ωB97M(2)": -12.2, "CCSD(T)": -11.9}, "spread_across_methods_in_powers_of_ten": 3.4, "in_ωB97M-V": {"set_by": "the products' parting", "ΔH_kJ_per_mol": 330, "log10_of_the_prefactor_of_exp(−ΔH/RT)_per_s": 18.8}}, "400 °C": {"log10_of_the_rate_per_s": {"ωB97M-V": -6.9, "PBE0-D3(BJ)": -6.2, "r²SCAN-D4": -4.7, "ωB97M(2)": -7.6, "CCSD(T)": -7.4}, "spread_across_methods_in_powers_of_ten": 2.9, "in_ωB97M-V": {"set_by": "the products' parting", "ΔH_kJ_per_mol": 330, "log10_of_the_prefactor_of_exp(−ΔH/RT)_per_s": 18.7}}}, "species": [{"species": "GeMe2Cl2", "name": "dichlorodimethylgermane", "formula": "C2H6Cl2Ge", "spin": "singlet", "starts_relaxed": {"by the learned potential": 16, "by DFT, until clearly higher": 1}, "in_PBE0-D3(BJ)": {"bonds_to_the_centre": [{"ligand": "Me", "count": 2, "distances_Å": {"Ge–C": 1.927}, "bond_order": 0.9, "relaxed_force_constant_N_per_m": 274, "ligand's_intrinsic_charge_e": -0.2}, {"ligand": "Cl", "count": 2, "distances_Å": {"Ge–Cl": 2.157}, "bond_order": 0.86, "relaxed_force_constant_N_per_m": 234, "ligand's_intrinsic_charge_e": -0.34}], "angles_degrees": {"C–Ge–C": [118], "C–Ge–Cl": [108], "Cl–Ge–Cl": [106]}, "centre's_charge_e": {"intrinsic": 1.07, "Bader": 1.77}, "dipole_moment_D": 3.22, "highest_filled_level_eV": -8.49, "orbital_gap_eV": 7.95, "zero_point_energy_kJ_per_mol": 200.5, "entropy_at_298_K_J_per_mol_K": 378, "strongest_harmonic_infrared_bands_[cm⁻¹,km/mol]": [[400, 35], [412, 85], [641, 20], [836, 60], [862, 44]], "atoms_Å": "Ge 0.000 0.000 0.000; C 0.908 -0.071 -1.698; H 0.213 -0.402 -2.469; H 1.290 0.919 -1.947; H 1.736 -0.773 -1.628; C -1.524 1.166 0.172; H -1.217 2.194 -0.021; H -1.920 1.089 1.183; H -2.291 0.869 -0.543; Cl 1.442 0.569 1.500; Cl -0.639 -2.000 0.494"}}, {"species": "GeMeCl2", "name": "dichloro(methyl)germanium", "formula": "CH3Cl2Ge", "spin": "doublet", "⟨S²⟩_in_ωB97M-V": 0.753, "starts_relaxed": {"by the learned potential": 24, "by DFT, until clearly higher": 3}, "in_PBE0-D3(BJ)": {"bonds_to_the_centre": [{"ligand": "Me", "count": 1, "distances_Å": {"Ge–C": 1.959}, "bond_order": 0.93, "relaxed_force_constant_N_per_m": 218, "ligand's_intrinsic_charge_e": -0.16}, {"ligand": "Cl", "count": 2, "distances_Å": {"Ge–Cl": 2.164}, "bond_order": 0.94, "relaxed_force_constant_N_per_m": 223, "ligand's_intrinsic_charge_e": -0.31}], "angles_degrees": {"C–Ge–Cl": [108], "Cl–Ge–Cl": [107]}, "centre's_charge_e": {"intrinsic": 0.77, "Bader": 1.34}, "centre's_intrinsic_spin_population": 0.66, "dipole_moment_D": 2.81, "highest_filled_level_eV": -6.79, "orbital_gap_eV": 3.09, "zero_point_energy_kJ_per_mol": 101.8, "entropy_at_298_K_J_per_mol_K": 352, "strongest_harmonic_infrared_bands_[cm⁻¹,km/mol]": [[388, 33], [404, 96], [563, 16], [802, 20], [1437, 12]], "atoms_Å": "Ge 0.000 0.000 0.000; C -1.048 0.716 1.492; H -1.529 -0.108 2.016; H -1.789 1.412 1.104; H -0.348 1.230 2.151; Cl 1.001 1.662 -0.958; Cl 1.539 -1.277 0.829"}}, {"species": "Me", "name": "methyl radical", "formula": "CH3", "smiles": "[CH3]", "spin": "doublet", "⟨S²⟩_in_ωB97M-V": 0.753}], "run_times": ["search over shapes, conformers and spins, with the learned potential OrbMol-v2, 3 runs (4 to 11 atoms): 14 to 36 s each on 4 vCPUs (AMD EPYC).", "PBE0-D3(BJ) relaxations and vibrations, in the DFT code, 3 runs (4 to 11 atoms): 14 to 252 s each on 4 vCPUs (AMD EPYC, Intel Xeon).", "single points in four functionals, with PBE0's charges and bond orders, in the DFT code, 3 runs (4 to 11 atoms): 15 to 82 s each on 4 vCPUs (AMD EPYC).", "CCSD(T) in a triple-zeta basis, and MP2 in a quadruple-zeta one, in the DFT code (11 atoms): 54 s on 16 vCPUs (AMD EPYC).", "CCSD(T) in a triple-zeta basis, and MP2 in a quadruple-zeta one, in the DFT code (7 atoms): 98 s on 8 vCPUs (AMD EPYC).", "CCSD(T) in a triple-zeta basis, and MP2 in a quadruple-zeta one, in the DFT code (4 atoms): 4 s on 4 vCPUs (AMD EPYC).", "PBE0-D3(BJ) single points of the two unrelaxed fragments, in the DFT code (7 atoms): 7 s on 4 vCPUs (AMD EPYC)."]}